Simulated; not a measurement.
{"formula": "Pu7PBr12", "space_group": "R-3", "property": "magnetic ordering temperature, exchange couplings and magnons", "method": {"name": "r²SCAN linear response, with a classical Monte Carlo", "program": "The DFT code and UppASD 6.0.2", "known_error": "Our tests had too few crystals with such spins to give its error, but a weak ferromagnet's temperature can be over ten times too high."}, "notes": ["These values belong to the calculated collinear order, which may well not be the real one, and another order would have others.", "The spins are turned slightly, with all the electrons free to relax, and the energy is mapped on E = −Σ J e·e over pairs of unit vectors, so a positive J favours parallel spins.", "The response is on a k-mesh of 180 points, with 212 empty bands and a smearing of 0.1 eV.", "The response leaves out the U with which the crystal was relaxed.", "The Curie–Weiss temperature is much rougher than an ordering temperature, and can have the wrong sign where couplings compete.", "An element's sites are numbered as they come in the structure.", "The remaining notes are on the crystal's structure and ground state.", "The ground state's moments on plutonium are the spins alone, without the orbital moments that spin–orbit coupling brings. The real moments on plutonium, and their order, may be quite different, and in many such metals they vanish.", "r²SCAN+U can choose the wrong magnetic order, or give one to a crystal that really has none."], "caution": "Some of these results are doubtful; see the notes after them.", "values": {"curie_temperature_K": null}, "structure": {"cell": {"a": 15.052, "c": 10.664}, "sites": [["Pu", "3a", 0, 0, 0], ["Pu", "18f", 0.0469, 0.1733, 0.3477], ["P", "3b", 0, 0, 0.5], ["Br", "18f", 0.0207, 0.5873, 0.1621], ["Br", "18f", 0.0477, 0.1768, 0.8282]], "relaxed_in": "r²SCAN+U (U = 1 eV on Pu)", "starting_structure": "a calculated one from the Alexandria database"}, "ground_state": {"method": "r²SCAN+U", "program": "dft", "energy_above_hull_meV_per_atom": 0, "magnetic_order": "ferromagnetic"}, "notes_on_the_results": {"notes": ["Because of the f moments of Pu, none of the figures below is given as a value.", "An oxide or a halide without a gap is often a false metal, whose couplings can be far from the real crystal's.", "In this calculation it is a metal. Its spins are Pu1 5.77 and Pu2 5.87 μB, with what they induce around them. The moment on P (0.14 μB) counts as induced, and not as a spin. Spin–orbit coupling is left out, and the functional describes the f moments of Pu badly, so what follows may be far from the truth.", "The chief couplings in meV, each with the first atom's number of such neighbours: Pu2–Pu2 +17.8 (2 at 4.00 Å), +18.8 (2 at 4.05 Å), +23.7 (1 at 4.35 Å), +24.7 (1 at 5.69 Å), +4.4 (2 at 6.05 Å); Pu1–Pu2 +5.6 to +8.4 (6 at 4.38 Å).", "All of one atom's couplings add up to: Pu1 +43.9, Pu2 +141 meV. The model fades them out between 7 and 14 Å, and each sum is of the faded ones, though the chief couplings are given whole.", "In the model this order is stable against every small turn, so no spiral, canting or other order lies lower.", "In a classical Monte Carlo (UppASD) it orders at 327 K, against 527 K in mean field. The Curie–Weiss temperature is +494 K.", "Magnons, by UppASD's linear spin-wave theory without anisotropy: their band is 66 meV wide, and the stiffness D of ħω = Dq² is 129 meV Å², the geometric mean of three principal values that run from 100 to 150. That is an exchange stiffness A of 3.0 pJ/m. The higher magnons would be broadened by the electrons' spin flips.", "The remaining notes are on the crystal's structure and ground state.", "An order of the f orbitals strains the crystal by up to 0.2% and shifts atoms by up to 0.01 Å, which is averaged out in the structure that is given.", "The crystal comes out as a metal with its U, which suits insulators: a U favours moments, and an order of charges or orbitals that would open a gap can be missed."]}, "run_times": {"this_property": ["r²SCAN single point (20 atoms, 3×3×3 k-mesh, spin-polarised, light settings): 5.2 min on 16 vCPUs (Intel Xeon).", "r²SCAN single point with exchange couplings, with its SCF unconverged (20 atoms, 180 k-points, spin-polarised): 22 min on 32 vCPUs (Intel Xeon).", "r²SCAN single point with exchange couplings (20 atoms, 180 k-points, spin-polarised): 3.9 h on 32 vCPUs (Intel Xeon).", "UppASD, classical Heisenberg Monte Carlo temperature scan with the model's ground state and spin waves (7 spins and 399 couplings per cell, supercells of some thousands of spins): 30 s on 16 vCPUs (Intel Xeon).", "Together these used 139 vCPU-hours."]}}